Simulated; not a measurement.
{"formula": "La2AlSn", "space_group": "P2_1/m", "property": "magnetic ground state among collinear orders", "method": {"name": "r²SCAN", "program": "dft", "known_error": "On metals with no moment on V to Ni or in an f shell in our tests, it told rightly whether a magnet has a net moment or is an antiferromagnet in 4 of 7, gave moments to 7 of 18 that have no magnetic order, and made weak magnets' moments several times too large. Its competing phases and elements may have used any of our builds. Put on one zero, their energies agreed within 0.13 meV per atom in nine of ten, but about one magnetic run in fifty ended in another state."}, "notes": ["The moments are spins alone, and a site's is that within a sphere whose radius is about 0.4 of its atom's shortest bond.", "A label such as La1 counts that element's sites, in the structure's order.", "The values with spin–orbit coupling rest on a further run, with no atom moved and the spins started along c. All the others leave it out.", "The polarisation is averaged over about 0.1 eV.", "r²SCAN can give a metal moments that are too large, or that the real one lacks, and can choose the wrong order."], "caution": "Some of these results are doubtful; see the notes after them.", "values": {"magnetic_order": "ferromagnetic", "kind_of_order_is_decided_in_this_method": false, "net_moment_μB_per_formula_unit": 1.02, "magnetisation_T": 0.095, "site_moments_μB": {"La1": 0.17, "La2": 0.18}, "spin_polarisation_at_fermi_level_percent": 46, "with_spin_orbit": {"sizes_of_spin_moments_μB": {"La": 0.17}, "net_spin_moment_μB_per_formula_unit": 0.98}, "without_it_on_the_same_k_points": {"sizes_of_spin_moments_μB": {"La": 0.17}, "net_spin_moment_μB_per_formula_unit": 0.98}, "list_of_orders": [{"order": "parallel spins", "energy_meV_per_magnetic_atom": 0}, {"order": "another order (0.2 μB on only half of the La)", "energy_meV_per_magnetic_atom": 1.8}, {"order": "spins opposed in all of the La1–La1 pairs at 3.97 Å (0.2 μB on only half of the La)", "energy_meV_per_magnetic_atom": 8.4}, {"order": "parallel spins (0.1 μB on La)", "energy_meV_per_magnetic_atom": 10.4}]}, "structure": {"cell": {"a": 6.404, "b": 4.394, "c": 9.293, "beta": 107.84}, "sites": [["La", "2e", 0.2046, 0.25, 0.4266], ["La", "2e", 0.7168, 0.25, 0.9329], ["Al", "2e", 0.1424, 0.25, 0.7858], ["Sn", "2e", 0.6381, 0.25, 0.2871]], "relaxed_in": "r²SCAN", "starting_structure": "a calculated one from the Alexandria database"}, "ground_state": {"method": "r²SCAN", "program": "dft", "energy_above_hull_meV_per_atom": 36}, "notes_on_the_results": {"notes": ["By their coarse meshes of k-points, the list's energies can be several meV off.", "The magnetic order is undecided, since the lowest states are too close to rank with confidence. One of them has opposed spins and no net moment, and the values are for another.", "This is the lowest state found from 25 collinear starts. The list's distances and energies, per La, are from rougher runs with fewer k-points, on the structure relaxed from parallel spins. With the two compared states relaxed and with the full k-points, the best other state lies 0.6 meV per La higher. The list leaves out the state without moments, which lies at +36."]}}